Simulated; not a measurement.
{"material": "amorphous SiO₂/largely crystalline HfO₂ with an oxide layer of 75% Tb and 25% P", "family": "dipole layers between amorphous silica and largely crystalline hafnia", "design": {"dopant": "Tb", "codopant": "P", "share": 25}, "added_cations_1e14_per_cm2": {"P": 1.81, "Tb": 5.44}, "method": "Learned potentials made this structure. NEP89 quenched the two films, and PET-MAD relaxed them, and then, with every mass set to 25 u, melted the middle of the stack at 5000 K, held it at 3200 K for 4.5 ps, cooled it to 1400 K in 9 ps and then to 100 K, and relaxed it. r²SCAN in our DFT code at 500 eV (PAW, Γ point, dipole correction) then relaxed it for up to 12 steps, towards 0.12 eV/Å. Atoms tagged 0 stayed where the potentials put them, and those tagged 2 moved as one body. The undoped stacks' and crystalline oxides' values were calculated beforehand in our DFT code, with the same PAW files. A threshold shift is the vacuum step of a blank, which is the same stack with a layer of HfO₂, less this stack's. The learned potential is poor for open 4f shells, so it melted Y in place of Tb, and only the DFT relaxation tells the two apart. There Tb is trivalent, with its 4f electrons held in the core, so their levels are left out of the gap. In trials with P alone, no chain of bonds joined the silica to the hafnia in 3 of 16 cells. The shift of such a cell is that of two separate faces with the oxide between them, and not of a bonded gate stack.", "check_against_measurements": "This method missed its check: for six elements, differences between mean shifts were 0.32 V off, where 0.25 was allowed and predicting no change gives 0.44. That supports a large change's direction, and not its size. The other quantities are unchecked. No measured shift was compared for P. No measured shift was compared for Tb.", "limits": "There is no silicon channel, gate metal or fixed charge, and the layer was put at the interface by hand. The potentials have no explicit long-range electrostatics. PET-MAD's energies favour large dipoles more than r²SCAN's do, so it probably exaggerates differences between layers. The slab's free faces can set its gap. The melt's height is fixed by an assumed volume for each oxide, which the added thickness mostly repeats.", "note": "This is one small glass. Its step scatters from glass to glass by 0.6 to 1.2 V, depending on the layer, so only the mean of many is a prediction. A state's shares are as our DFT code divides it among the atoms, and another division would give other shares.", "caution": "Some of these results are doubtful; see the notes after them.", "zero_of_the_shifts": "The blank only adds HfO₂ to HfO₂, which should shift nothing, yet its vacuum step lies 0.26 ± 0.05 V from that of the stack with no layer, for an unknown cause. So the zero of these shifts is unsure by about that much, and those from the blank were mostly more negative than the measured ones.", "threshold_shift_of_all_cells_V": {"mean": -0.314, "standard_error": 0.079, "cells": 126, "mean_from_the_stack_with_no_layer": -0.048}, "r2SCAN": {"vacuum_step_hafnia_less_silica_eV": -1.609, "slab_gap_eV": 4.064, "highest_filled_state_shares": {"O": 0.91, "Si": 0.01, "Hf": 0.0, "Tb": 0.08, "P": 0.0}, "lowest_empty_state_shares": {"O": 0.4, "Si": 0.0, "Hf": 0.6, "Tb": 0.0, "P": 0.0}, "threshold_shift_V": -0.08, "largest_force_left_eV_per_angstrom": 0.676, "dopants": {"P": {"effective_coordination_number": 3.96, "oxygen_bond_angstrom": 1.537, "share_of_its_oxygens_on_Si": 0.0, "share_of_its_oxygens_on_Hf": 0.38}, "Tb": {"effective_coordination_number": 4.61, "oxygen_bond_angstrom": 2.232, "share_of_its_oxygens_on_Si": 0.4, "share_of_its_oxygens_on_Hf": 0.3}}, "Si_O_Si_bridges": 44, "oxygens_on_one_Si": 9, "O_O_bonds": 0}, "structure_from_the_learned_potentials": {"cell_angstrom": [10.5, 10.5, 29.0], "elements": "O O O O O O O O O Si O O Si Si O Si Si Si O O O O O O O Si O O O O O Si O O O O O O O O O O Si Si Si O Si O O O Si O O O Si Si O O Si Si Si O Si O Si Si O O Si O Si Si O Hf O O O O O O O Hf Hf O O O Hf Hf O Hf O O O Hf Hf O Hf O O O Hf O O O O O O Hf O O O O Hf O O Hf O Hf Hf O O O O Hf O Hf O O O O O Hf O Hf Hf O Hf Hf O Hf O Hf O O O O Tb O O O O P Tb O O P O O Tb O O Tb Tb Tb O O", "tags": "1001000100101011101011011101100011011110001100100000001011101111101100002221211212211121211222111111121212112122211111221221121112222212212221221111111111111111111111", "positions_angstrom": [[3.045, 2.229, 9.833], [7.977, 2.748, 6.708], [0.426, 9.484, 7.291], [9.911, 7.359, 11.519], [2.584, 2.646, 5.581], [4.185, 0.449, 6.042], [9.515, 9.741, 5.104], [1.817, 5.707, 9.848], [2.039, 4.202, 7.607], [7.746, 1.691, 7.904], [9.476, 1.971, 11.218], [6.371, 1.012, 7.447], [2.301, 0.893, 9.326], [0.568, 9.525, 5.664], [5.672, 10.349, 12.884], [5.339, 5.134, 9.523], [1.617, 5.274, 11.424], [9.56, 9.828, 8.078], [5.527, 0.449, 10.241], [1.297, 8.131, 5.167], [8.626, 6.172, 9.898], [3.187, 10.057, 9.506], [8.597, 4.931, 5.467], [8.481, 5.968, 12.852], [7.609, 2.287, 9.39], [3.658, 3.02, 11.069], [0.085, 3.268, 6.079], [5.627, 9.09, 16.234], [7.526, 8.438, 11.144], [8.351, 9.051, 7.323], [9.152, 0.88, 7.908], [5.559, 10.349, 6.7], [2.538, 3.953, 11.739], [0.029, 4.864, 11.571], [2.138, 6.81, 7.342], [0.967, 0.687, 10.225], [9.555, 9.162, 9.524], [6.881, 2.019, 11.893], [8.051, 4.179, 11.282], [9.245, 4.48, 8.051], [2.243, 1.184, 7.733], [7.773, 6.522, 7.418], [9.108, 5.649, 11.36], [6.097, 7.656, 11.332], [9.147, 3.828, 6.542], [1.614, 5.299, 5.284], [5.609, 0.992, 11.798], [8.038, 7.598, 5.081], [1.598, 0.23, 5.331], [6.657, 4.666, 8.678], [1.607, 3.85, 6.089], [4.051, 5.562, 8.601], [10.165, 6.702, 6.447], [6.602, 9.758, 5.56], [8.046, 2.59, 10.91], [1.216, 6.734, 6.008], [0.847, 1.258, 12.933], [1.883, 6.286, 12.629], [4.762, 9.698, 9.498], [2.69, 1.112, 6.164], [8.45, 7.413, 16.866], [5.971, 6.204, 10.58], [9.143, 8.698, 11.015], [4.959, 8.462, 10.503], [0.051, 0.828, 11.607], [8.066, 5.465, 8.598], [4.894, 3.943, 10.546], [9.695, 9.953, 11.899], [8.619, 6.443, 6.045], [5.19, 9.317, 7.932], [2.451, 5.576, 8.355], [8.099, 9.102, 5.711], [5.58, 3.956, 22.101], [4.11, 7.457, 23.489], [2.815, 2.21, 23.864], [4.79, 7.921, 19.171], [5.257, 9.206, 23.914], [6.927, 5.874, 20.187], [1.528, 4.051, 18.25], [8.11, 3.958, 21.911], [4.195, 2.292, 20.012], [6.697, 5.706, 22.392], [1.446, 2.21, 22.389], [9.606, 0.552, 18.128], [9.486, 5.633, 20.275], [2.957, 7.68, 15.198], [1.447, 9.208, 22.386], [0.304, 5.624, 18.784], [0.008, 2.206, 23.915], [2.881, 0.593, 19.785], [4.285, 5.45, 20.088], [2.816, 9.211, 23.861], [2.814, 5.712, 23.863], [4.11, 0.456, 23.491], [8.178, 3.976, 19.783], [5.453, 2.142, 16.412], [2.979, 3.911, 19.745], [6.98, 0.55, 18.272], [3.052, 2.777, 15.62], [0.602, 5.442, 15.404], [5.835, 9.332, 18.112], [2.86, 7.458, 21.904], [9.594, 9.081, 19.715], [5.255, 5.706, 23.914], [2.134, 9.201, 20.148], [8.065, 5.709, 23.868], [9.407, 2.29, 19.901], [5.649, 2.107, 18.595], [0.33, 3.959, 22.102], [7.054, 9.181, 20.165], [0.331, 7.459, 22.101], [0.008, 9.208, 23.914], [9.361, 7.458, 23.494], [2.951, 10.004, 14.384], [1.645, 2.283, 20.214], [5.471, 5.871, 18.594], [1.561, 0.617, 18.283], [0.264, 9.377, 18.002], [4.109, 3.956, 23.492], [8.11, 0.458, 21.91], [1.274, 7.441, 18.363], [8.066, 2.21, 23.869], [8.112, 7.457, 21.91], [0.262, 2.26, 18.308], [1.737, 5.671, 20.267], [6.698, 2.208, 22.394], [4.436, 0.243, 18.567], [7.069, 7.494, 17.906], [8.348, 6.402, 15.661], [2.86, 0.458, 21.905], [5.582, 0.458, 22.102], [9.363, 0.457, 23.493], [0.331, 0.458, 22.098], [1.445, 5.71, 22.388], [2.925, 7.334, 19.649], [5.257, 2.207, 23.919], [6.698, 9.208, 22.391], [8.375, 0.442, 19.745], [5.584, 7.457, 22.101], [9.36, 3.957, 23.496], [8.066, 9.21, 23.867], [8.293, 7.468, 19.857], [2.858, 3.958, 21.908], [0.007, 5.708, 23.916], [9.436, 4.084, 18.102], [4.094, 3.533, 17.806], [1.515, 1.329, 14.916], [6.579, 4.056, 18.426], [3.604, 6.207, 17.779], [9.253, 8.803, 16.712], [6.938, 2.201, 20.242], [4.381, 3.202, 16.261], [4.987, 8.916, 14.233], [1.534, 9.577, 16.302], [4.314, 1.981, 12.128], [2.045, 8.913, 15.005], [0.817, 8.654, 14.164], [9.293, 6.772, 18.117], [6.753, 4.736, 13.168], [4.746, 4.536, 15.572], [0.138, 2.375, 16.259], [2.678, 5.586, 15.947], [0.01, 6.738, 13.652], [9.263, 4.216, 15.828], [5.767, 7.313, 12.884], [7.745, 3.692, 14.538]]}, "structure_after_r2SCAN": {"cell_angstrom": [10.5, 10.5, 29.0], "elements": "O O O O O O O O O Si O O Si Si O Si Si Si O O O O O O O Si O O O O O Si O O O O O O O O O O Si Si Si O Si O O O Si O O O Si Si O O Si Si Si O Si O Si Si O O Si O Si Si O Hf O O O O O O O Hf Hf O O O Hf Hf O Hf O O O Hf Hf O Hf O O O Hf O O O O O O Hf O O O O Hf O O Hf O Hf Hf O O O O Hf O Hf O O O O O Hf O Hf Hf O Hf Hf O Hf O Hf O O O O Tb O O O O P Tb O O P O O Tb O O Tb Tb Tb O O", "tags": "1001000100101011101011011101100011011110001100100000001011101111101100002221211212211121211222111111121212112122211111221221121112222212212221221111111111111111111111", "positions_angstrom": [[2.988, 2.246, 9.847], [7.977, 2.748, 6.708], [0.426, 9.484, 7.291], [9.998, 7.373, 11.489], [2.584, 2.646, 5.581], [4.185, 0.449, 6.042], [9.515, 9.741, 5.104], [1.922, 5.71, 9.925], [2.039, 4.202, 7.607], [7.746, 1.691, 7.904], [9.44, 1.975, 11.128], [6.371, 1.012, 7.447], [2.289, 0.893, 9.308], [0.568, 9.525, 5.664], [6.011, 10.441, 12.727], [5.333, 5.128, 9.493], [1.637, 5.236, 11.493], [9.56, 9.828, 8.078], [5.554, 0.531, 10.163], [1.297, 8.131, 5.167], [8.693, 6.246, 9.831], [3.208, 10.088, 9.537], [8.597, 4.931, 5.467], [8.532, 5.97, 12.74], [7.573, 2.316, 9.352], [3.659, 3.011, 11.063], [0.085, 3.268, 6.079], [6.1, 9.129, 15.811], [7.588, 8.406, 11.096], [8.351, 9.051, 7.323], [9.152, 0.88, 7.908], [5.559, 10.349, 6.7], [2.566, 3.918, 11.818], [0.068, 4.821, 11.463], [2.138, 6.81, 7.342], [0.898, 0.646, 10.086], [9.596, 9.123, 9.492], [6.818, 2.271, 11.804], [8.133, 4.258, 11.117], [9.245, 4.48, 8.051], [2.243, 1.184, 7.733], [7.773, 6.522, 7.418], [9.194, 5.678, 11.273], [6.155, 7.649, 11.245], [9.147, 3.828, 6.542], [1.614, 5.299, 5.284], [5.685, 1.09, 11.708], [8.038, 7.598, 5.081], [1.598, 0.23, 5.331], [6.657, 4.666, 8.678], [1.607, 3.85, 6.089], [4.051, 5.562, 8.601], [10.165, 6.702, 6.447], [6.602, 9.758, 5.56], [8.057, 2.674, 10.83], [1.216, 6.734, 6.008], [0.936, 1.364, 12.673], [1.818, 6.064, 12.899], [4.784, 9.746, 9.489], [2.69, 1.112, 6.164], [8.614, 7.444, 16.303], [5.989, 6.233, 10.476], [9.193, 8.696, 10.975], [5.007, 8.534, 10.525], [0.026, 0.84, 11.474], [8.066, 5.465, 8.598], [4.868, 3.97, 10.547], [9.666, 9.988, 11.842], [8.619, 6.443, 6.045], [5.19, 9.317, 7.932], [2.451, 5.576, 8.355], [8.099, 9.102, 5.711], [5.872, 4.033, 21.474], [4.402, 7.534, 22.861], [3.106, 2.287, 23.236], [5.049, 7.943, 18.59], [5.549, 9.284, 23.286], [7.199, 5.915, 19.566], [1.829, 4.021, 17.682], [8.402, 4.035, 21.284], [4.445, 2.386, 19.311], [6.988, 5.784, 21.764], [1.738, 2.287, 21.761], [9.833, 0.642, 17.446], [9.806, 5.716, 19.539], [3.117, 8.011, 14.704], [1.739, 9.286, 21.759], [0.664, 5.729, 17.909], [0.3, 2.284, 23.288], [3.146, 0.644, 19.16], [4.525, 5.543, 19.448], [3.107, 9.288, 23.233], [3.106, 5.79, 23.235], [4.402, 0.534, 22.864], [8.497, 4.085, 19.165], [5.489, 2.275, 15.81], [3.226, 4.002, 19.15], [7.248, 0.664, 17.67], [3.265, 3.351, 15.137], [0.771, 5.721, 15.518], [6.124, 9.406, 17.694], [3.152, 7.536, 21.276], [9.809, 9.177, 19.001], [5.547, 5.783, 23.286], [2.443, 9.283, 19.604], [8.356, 5.786, 23.24], [9.687, 2.337, 19.316], [5.95, 2.225, 17.977], [0.622, 4.036, 21.474], [7.312, 9.264, 19.557], [0.623, 7.536, 21.473], [0.3, 9.285, 23.286], [9.653, 7.535, 22.866], [3.201, 10.226, 13.739], [1.916, 2.316, 19.614], [5.645, 5.894, 17.915], [1.819, 0.628, 17.67], [0.436, 9.456, 17.252], [4.401, 4.033, 22.864], [8.402, 0.535, 21.282], [1.527, 7.671, 17.727], [8.358, 2.287, 23.241], [8.404, 7.534, 21.282], [0.556, 2.305, 17.77], [1.982, 5.777, 19.562], [6.989, 2.286, 21.766], [4.712, 0.302, 17.973], [7.324, 7.526, 17.38], [8.499, 6.34, 15.18], [3.152, 0.536, 21.278], [5.874, 0.536, 21.474], [9.655, 0.534, 22.865], [0.623, 0.535, 21.47], [1.737, 5.787, 21.76], [3.163, 7.437, 19.0], [5.549, 2.284, 23.291], [6.99, 9.285, 21.764], [8.648, 0.521, 19.118], [5.876, 7.534, 21.473], [9.652, 4.035, 22.868], [8.358, 9.288, 23.239], [8.601, 7.468, 19.246], [3.149, 4.036, 21.28], [0.299, 5.786, 23.289], [9.741, 4.113, 17.506], [4.538, 3.96, 17.261], [1.973, 1.589, 14.443], [6.957, 4.112, 17.774], [3.806, 6.377, 17.05], [9.501, 8.736, 15.838], [7.201, 2.289, 19.633], [4.672, 3.547, 15.734], [5.178, 8.989, 13.969], [1.573, 9.895, 15.501], [4.31, 1.95, 12.106], [2.202, 9.181, 14.28], [1.113, 8.781, 13.346], [9.578, 6.92, 17.497], [6.75, 4.712, 13.019], [5.213, 4.763, 14.943], [0.468, 2.467, 15.711], [2.87, 5.83, 15.033], [-0.21, 7.064, 13.734], [9.498, 4.097, 15.314], [5.843, 7.249, 12.784], [7.845, 3.563, 14.244]]}, "notes_on_the_results": {"known_limit": "Where our DFT code holds a lanthanide's 4f shell in the core, it uses pslibrary's PAW files with an added f projector. That projector was set by agreement with VASP, so a repeat in VASP isn't wholly independent. "}, "run_times": ["melt and quench of 2 cells with the learned potential PET-MAD, 64 runs (166 atoms): 2,420 to 5,360 s each on 4 vCPUs (AMD EPYC, Intel Xeon).", "r²SCAN relaxation in our DFT code, 128 runs (166 atoms): 146 to 1,028 s each on 16 vCPUs (AMD EPYC, Intel Xeon).", "HSE06 single point in our DFT code, 4 runs (166 atoms): 544 to 955 s each on 16 vCPUs (AMD EPYC, Intel Xeon)."]}